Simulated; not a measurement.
{"formula": "Sc6IrGa2", "space_group": "Immm", "property": "Mössbauer parameters", "of": {"nucleus": "193Ir"}, "method": {"name": "r²SCAN", "program": "dft", "known_error": "These runs use the DFT code's usual PAW data, as the ground state did."}, "notes": ["The hyperfine field rests on the calculated magnetic order, leaves out its orbital and dipolar parts, which can be as large, and isn't given as a value. It has hardly been tested at this nucleus, and may be several times off.", "Spin–orbit coupling is left out, which can move the gradients at and beside Ir. In our tests it moved some heavy elements' by next to nothing, and Bi's in Bi₂Se₃ by over half.", "The gradients are those of the magnetic state, whose order, uneven filling of the orbitals or slight distortion can give a site a gradient or an asymmetry that the structure's symmetry forbids.", "Where the asymmetry is near 1, the signs and Vzz's axis say little."], "caution": "The crystal's structure or ground state is in some doubt; see the notes after the results.", "values": {"sites": {"Ir1": {"isomer_shift_mm_per_s": 1.67, "quadrupole_splitting_mm_per_s": 1.81, "Vzz_1e21_V_per_m2": 10.5, "asymmetry": 0.84, "Vzz_axis": "along a (towards a neighbouring Ga)", "contact_hyperfine_field_T": null}, "Ir2": {"isomer_shift_mm_per_s": 1.85, "quadrupole_splitting_mm_per_s": 5.26, "Vzz_1e21_V_per_m2": 29.9, "asymmetry": 0.95, "Vzz_axis": "along b", "contact_hyperfine_field_T": null}}, "mean_isomer_shift_mm_per_s": 1.76}, "structure": {"cell": {"a": 8.87, "b": 9.017, "c": 9.186}, "sites": [["Sc", "8l", 0, 0.3295, 0.2793], ["Sc", "8m", 0.1749, 0, 0.2592], ["Sc", "8n", 0.1856, 0.2627, 0], ["Ir", "2a", 0, 0, 0], ["Ir", "2d", 0.5, 0, 0.5], ["Ga", "4e", 0.3502, 0, 0], ["Ga", "4h", 0, 0.1349, 0.5]], "relaxed_in": "r²SCAN", "starting_structure": "a calculated one from the Alexandria database"}, "ground_state": {"method": "r²SCAN", "program": "dft", "energy_above_hull_meV_per_atom": 76, "magnetic_order": "ferromagnetic", "kind_of_order_is_decided_in_this_method": false}, "notes_on_the_results": {"notes": ["The parameters are for atoms at rest. Velocities are for the γ ray of 73 keV. The splitting has the sign of eQVzz, for the ground level's tabulated quadrupole moment Q of +751 mb (Stone, IAEA, INDC(NDS)-0833, 2021). A site's number counts its element's sites in the structure's order.", "At Ir1 the calculation gives a contact hyperfine field of +6.5 T, counted as positive along the crystal's net spin moment.", "At Ir2 the calculation gives a contact hyperfine field of −9.4 T, counted as positive along the crystal's net spin moment.", "By Löwdin's projections in the DFT code, Ir1's d orbitals hold 8.07 electrons, and dxy + dx²−y² − (dxz + dyz)/2 − dz² is +0.02, with z along the axis of Vzz; Ir2's d orbitals hold 8.10 electrons, and dxy + dx²−y² − (dxz + dyz)/2 − dz² is −0.01, with z along the axis of Vzz. These counts move charge from anions to cations, so they compare only between sites with like neighbours, and to about 0.03 electron. A positive imbalance makes Vzz more positive, but uneven p orbitals, which aren't counted, often outweigh it.", "The isomer shift is against Ir metal, from the density at the nucleus by a straight line that is fitted to the measured shifts of 7 sites. So few sites make the known error itself unsure, and five of them are complex ions, which we calculated in salts of our own choice.", "The remaining notes are on the crystal's structure and ground state.", "DFT often gives a metal weak moments that the real one lacks, so this one's may not be real."]}, "run_times": {"this_property": ["r²SCAN single point with electric field gradients (18 atoms, 500 k-points, spin-polarised): 88 s on 16 vCPUs (Intel Xeon).", "r²SCAN single point with electric field gradients on a coarser k-mesh as a check (18 atoms, 256 k-points, spin-polarised): 2.8 min on 16 vCPUs (Intel Xeon).", "r²SCAN single point (18 atoms, 256 k-points, spin-polarised): 2.4 min on 16 vCPUs (Intel Xeon).", "Together these used 1.8 vCPU-hours."]}}